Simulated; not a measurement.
{"formula": "Zr5Ga4", "space_group": "P6_3/mcm", "property": "a calculation that gave no result", "of": {"calculation": "the vibrations' shifts with pressure"}, "method": {"name": "the vibrations' shifts with pressure, for the crystal as relaxed in r²SCAN", "program": "dft"}, "caution": "The crystal's structure or ground state is in some doubt; see the notes after the results.", "structure": {"cell": {"a": 8.378, "c": 5.759}, "sites": [["Zr", "4d", "1/3", "2/3", 0], ["Zr", "6g", 0.2746, 0, 0.25], ["Ga", "2b", 0, 0, 0], ["Ga", "6g", 0.6206, 0, 0.25]], "relaxed_in": "r²SCAN", "starting_structure": "a calculated one from the Materials Project"}, "ground_state": {"method": "r²SCAN", "program": "dft", "energy_above_hull_meV_per_atom": 49, "magnetic_order": "antiferromagnetic"}, "notes_on_the_results": {"notes": ["It was stopped before it finished.", "The remaining notes are on the crystal's structure and ground state.", "Only some starts reach its moments, and DFT often gives such a metal moments that the real one lacks, so this one's may not be real."]}, "run_times": {"this_calculation": ["r²SCAN relaxation in a fixed cell, 5 runs (36 atoms, 180 k-points, spin-polarised): from 2.2 min (1 step) to 7.5 min (5 steps) on 16 vCPUs (AMD EPYC), summing to 22 min.", "r²SCAN finite-difference Γ-point phonons with their ground state (36 atoms, 180 k-points, spin-polarised): 6.1 h on 16 vCPUs (Intel Xeon).", "r²SCAN finite-difference Γ-point phonons with their ground state, unfinished (36 atoms, 180 k-points, spin-polarised): 6.7 h on 16 vCPUs (Intel Xeon).", "Together these used 210 vCPU-hours."]}}